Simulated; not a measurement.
{"formula": "Rb3KZn2Pb2", "space_group": "Pm", "property": "effective masses", "method": {"name": "r²SCAN without spin–orbit coupling or phonons, as the bare bands' conductivity masses, averaged over each edge's carriers at 300 K", "program": "The DFT code and BoltzTraP2 26.3.1", "known_error": "In our tests against HSE06 with spin–orbit coupling, r²SCAN's mean masses were 8% off for the electrons of 12 semiconductors and 13% off for the holes of nine, which were mostly too light."}, "notes": ["A carrier's mass is the harmonic mean over directions.", "The distance to the next band is the least at one k-point, among the states within 0.1 eV of the edge.", "Coordinates of k are in the reciprocal axes of the conventional cell.", "The remaining notes are on the crystal's structure and ground state.", "Without spin–orbit coupling, the gap in r²SCAN of a compound of Pb, Bi or Po can be far wider than the real one, as it is in PbTe and Bi₂Te₃."], "values": {"electron_mass_mₑ": 0.45, "electron_masses_by_direction_mₑ": {"along b": 0.35, "at 4° from [10−1]": 0.36, "at 2° from [101]": 0.93}, "electron_density_of_states_mass_mₑ": 0.48, "effective_density_of_conduction_states_at_300_K_per_cm3": 8.3e+18, "conduction_bottom_at": "Γ", "distance_to_the_next_conduction_band_eV": 0.06, "hole_mass_mₑ": 1.2, "hole_masses_by_direction_mₑ": {"at 13° from [10−1]": 0.72, "along b": 1.1, "at 16° from [101]": 3.7}, "hole_density_of_states_mass_mₑ": 1.5, "effective_density_of_valence_states_at_300_K_per_cm3": 4.7e+19, "valence_top_at": "zone-boundary point k = (0.5, 0, −0.5)", "distance_to_the_next_valence_band_eV": 0.45}, "structure": {"cell": {"a": 6.908, "b": 6.698, "c": 7.187, "beta": 107.81}, "sites": [["Rb", "1a", 0, 0, 0], ["Rb", "1a", 0.3453, 0, 0.6719], ["Rb", "1b", 0.0468, 0.5, 0.3447], ["K", "1b", 0.7084, 0.5, 0.6767], ["Zn", "2c", 0.5226, 0.2491, 0.1782], ["Pb", "1a", 0.7678, 0, 0.4292], ["Pb", "1b", 0.2893, 0.5, 0.919]], "relaxed_in": "r²SCAN", "starting_structure": "a calculated one from the Open Quantum Materials Database"}, "ground_state": {"method": "r²SCAN", "program": "dft", "energy_above_hull_meV_per_atom": 9, "magnetic_order": "none"}, "run_times": {"this_property": ["r²SCAN single point with band energies (8 atoms, 72 k-points, bands at 60 k-points): 31 s on 4 vCPUs (Intel Xeon).", "r²SCAN single point with band energies, 5 runs (8 atoms, 72 k-points): from 10 s (bands at 300 k-points) to 28 s (bands at 260 k-points) on 16 vCPUs, summing to 75 s.", "BoltzTraP2, band interpolation and Boltzmann transport (8 atoms, 6 bands, 706 irreducible k-points): 23 s on 4 vCPUs (Intel Xeon).", "Together these used 24 vCPU-minutes."]}}